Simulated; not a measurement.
{"formula": "AgHgVO4", "space_group": "C2", "property": "Seebeck coefficient against doping and temperature", "of": {"carriers": "electrons"}, "method": {"name": "Boltzmann equation at a constant relaxation time, on r²SCAN's bands with spin–orbit coupling", "program": "The DFT code and BoltzTraP2 26.3.1", "known_error": "In our only tests with gaps over 1 eV in r²SCAN, on three oxides and TiCoSb, whose gaps reach 2.2 eV, it fell short of all 14 measured coefficients, typically by a third."}, "notes": ["BoltzTraP2 interpolated the bands from 232 k-points that symmetry leaves distinct, and misses further points near the edges by about 1 meV.", "Each mass is that of one parabolic band with as many electrons and the same conductivity or Seebeck coefficient.", "The values without an axis are for grains of all orientations side by side. In so low a symmetry the axes are the conductivity's principal ones, which are found anew at each doping and temperature.", "While one sign of carrier conducts, the coefficient depends on how the relaxation time changes with energy, and not on its length. The second set of values has scattering in proportion to the density of states, which in doped crystals missed measurements by more, nearly always falling short, and sometimes had the wrong sign.", "The highest power factor is sought among the dopings of 10¹⁷ to 10²¹ per cm³ that give the coefficient the carriers' own sign, and leave the Fermi level within 0.5 eV of the gap.", "Doping only moves the Fermi level in the static crystal's bands, which is crude at 10²¹ per cm³. Phonon drag and polarons are left out, and whether the crystal can be so doped or so heated isn't calculated.", "The remaining notes are on the crystal's structure and ground state.", "A real form can lie above another if it is made at high pressure or temperature. DFT can also misrank two forms, as r²SCAN puts rutile above anatase, and hcp Co above bcc.", "r²SCAN puts Cu's and Ag's filled d levels too high, so such a compound's gap is typically 0.8 to 1.5 eV too narrow, and can close."], "caution": "Some of these results are doubtful; see the notes after them.", "values": {"net_doping_per_cm3": [1e+18, 1e+19, 1e+20, 1e+21], "seebeck_coefficient_microvolt_per_K": {"300 K": [-546, -350, -166, -56], "600 K": [-650, -452, -260, -108], "900 K": [-712, -514, -319, -142]}, "seebeck_coefficient_with_scattering_by_density_of_states_microvolt_per_K": {"300 K": [-488, -292, -114, 11], "600 K": [-578, -380, -187, -26], "900 K": [-637, -439, -244, -68]}, "seebeck_coefficient_by_axis_microvolt_per_K": {"best conducting": {"300 K": [-551, -355, -172, -72], "600 K": [-667, -470, -279, -131], "900 K": [-733, -536, -340, -163]}, "second": {"300 K": [-540, -343, -159, -20], "600 K": [-622, -424, -229, -51], "900 K": [-669, -471, -274, -84]}, "third": {"300 K": [-542, -345, -161, -35], "600 K": [-631, -433, -240, -72], "900 K": [-682, -484, -288, -104]}}, "conductivity_over_relaxation_time_1e18_per_ohm_m_s": {"300 K": [0.019, 0.19, 1.8, 13], "600 K": [0.015, 0.15, 1.5, 10], "900 K": [0.011, 0.11, 1.1, 8.5]}, "conductivity_over_relaxation_time_by_axis_1e18_per_ohm_m_s": {"best conducting": {"300 K": [0.031, 0.31, 3.0, 24], "600 K": [0.027, 0.26, 2.6, 21], "900 K": [0.022, 0.22, 2.1, 18]}, "second": {"300 K": [0.017, 0.17, 1.6, 8.5], "600 K": [0.012, 0.12, 1.1, 6.2], "900 K": [0.0076, 0.076, 0.72, 4.5]}, "third": {"300 K": [0.0095, 0.094, 0.89, 5.2], "600 K": [0.0069, 0.069, 0.65, 3.9], "900 K": [0.0046, 0.046, 0.44, 2.9]}}, "undoped_seebeck_coefficient_microvolt_per_K": {"900 K": -116}, "undoped_seebeck_coefficient_with_scattering_by_density_of_states_microvolt_per_K": {"900 K": -565}, "undoped_seebeck_coefficient_by_axis_microvolt_per_K": {"best conducting": {"900 K": -54}, "second": {"900 K": -101}, "third": {"900 K": -578}}, "undoped_conductivity_over_relaxation_time_1e18_per_ohm_m_s": {"900 K": 0.00035}, "undoped_conductivity_over_relaxation_time_by_axis_1e18_per_ohm_m_s": {"best conducting": {"900 K": 0.00071}, "second": {"900 K": 0.00024}, "third": {"900 K": 0.0001}}, "undoped_carriers_of_each_sign_per_cm3": {"900 K": 1.8e+16}, "fermi_level_above_the_conduction_band_bottom_eV": {"300 K": [-0.1, -0.04, 0.04, 0.18], "600 K": [-0.26, -0.14, -0.02, 0.15], "900 K": [-0.46, -0.28, -0.1, 0.11]}, "conductivity_mass_in_electron_masses": {"300 K": [1.5, 1.5, 1.5, 2.2], "600 K": [1.9, 1.9, 1.9, 2.7], "900 K": [2.5, 2.5, 2.6, 3.3]}, "seebeck_mass_in_electron_masses": {"300 K": [1.5, 1.5, 1.5, 1.9], "600 K": [1.7, 1.7, 1.7, 2.0], "900 K": [1.8, 1.8, 1.8, 1.9]}, "highest_power_factor_over_relaxation_time_1e10_W_per_m_K2_s": {"300 K": 5.2, "600 K": 13, "900 K": 18}, "doping_at_that_power_factor_per_cm3": {"300 K": 1e+20, "600 K": 5e+20, "900 K": 7e+20}, "seebeck_coefficient_at_that_power_factor_microvolt_per_K": {"300 K": -140, "600 K": -148, "900 K": -172}, "gap_of_these_bands_eV": 1.63}, "structure": {"cell": {"a": 10.321, "b": 5.438, "c": 7.158, "beta": 98.43}, "sites": [["Ag", "4c", 0.1331, 0, 0.2173], ["Hg", "2a", 0, 0.5253, 0], ["Hg", "2b", 0, 0.4858, 0.5], ["V", "4c", 0.187, 0.9894, 0.7283], ["O", "4c", 0.1355, 0.1364, 0.5239], ["O", "4c", 0.117, 0.1157, 0.9029], ["O", "4c", 0.1379, 0.5419, 0.2328], ["O", "4c", 0.1434, 0.6827, 0.7146]], "relaxed_in": "r²SCAN", "starting_structure": "a measured one from the Crystallography Open Database"}, "ground_state": {"method": "r²SCAN", "program": "dft", "energy_above_hull_meV_per_atom": 28, "magnetic_order": "none"}, "notes_on_the_results": {"notes": ["The bands have a gap of 1.63 eV, against a gap of 1.67 eV without spin–orbit coupling.", "Within 0.3 eV of their bottom, the conduction bands have minima at Γ (one valley).", "The undoped values hang on the gap, and the coefficient above all on the assumption that electrons and holes have the same relaxation time. At 900 K they hold only for a perfect crystal, since a real one's defects can outnumber so few carriers. At 900 K the coefficient can be tens of μV/K off, since the sums count no state over 18 kT from the Fermi level. At 300 and 600 K the gap is too wide for the sums to give them.", "The remaining notes are on the crystal's structure and ground state.", "The crystal lies 28 meV per atom above another structure of this formula, one from our own calculations in space group P-1."]}, "run_times": {"this_property": ["r²SCAN+SOC single point with band energies, 2 runs (14 atoms, 50 k-points): 53 s (bands at 69 k-points) and 61 s (bands at 203 k-points) on 16 vCPUs.", "BoltzTraP2, band interpolation and Boltzmann transport (14 atoms, 22 bands, 232 irreducible k-points): 6 s on 4 vCPUs (AMD EPYC).", "BoltzTraP2, band interpolation and search for valleys (14 atoms, 22 bands, 232 irreducible k-points): 2 s on 4 vCPUs (AMD EPYC).", "Together these used 31 vCPU-minutes."]}}